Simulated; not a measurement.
{"formula": "CrFe3Sb4", "space_group": "P-3m1", "property": "relaxed structure and formation energy", "method": {"name": "r²SCAN", "program": "dft", "known_error": "On magnetic metals in our tests, it missed measured formation enthalpies by 0.08 eV per atom and volumes by 2% on average. Its competing phases and elements may have used any of our builds. Put on one zero, their energies agreed within 0.13 meV per atom in nine of ten, but about one magnetic run in fifty ended in another state."}, "notes": ["A learned potential took the relaxation's first steps, and DFT finished it. No distortion of lower symmetry was looked for, except any that an order of spins or orbitals brings, so the crystal may be unstable against one.", "The values with spin–orbit coupling rest on a further run, with no atom moved and the spins started along c. All the others leave it out.", "The hull is built from a list of measured and predicted phases of these elements, in the same method. Most of those were relaxed by a learned potential and then loosely by DFT, which in a few left the potential's cell as it was.", "In our tests the cohesive energies of 22 transition metals missed by 0.4 eV per atom on average, and a compound carries its elements' errors in proportion.", "The states at the Fermi level are averaged over about 0.1 eV.", "A label such as Fe1 counts that element's sites, in the structure's order.", "Our list of phases has no other structure of this formula, so none was compared.", "The relaxed crystal is itself among the listed phases, one from the Materials Project.", "r²SCAN puts the magnetic metals Cr, Fe and Co too low in energy beside many of their compounds, so one that has been made can seem unstable, most of all where that element is among its competing phases. In our tests, the formation energies of CoSb, Co₂P, Zr₂Co, HfCo₂, FeGe, FeSi and Cr₃Si lay about 0.1 to 0.2 eV per atom above measured ones, but those of Pt's alloys with Cr or Fe (CrPt₃, FePt, FePt₃ and Fe₃Pt) lay about as far below.", "r²SCAN can give a metal moments that are too large, or that the real one lacks, and can choose the wrong order."], "caution": "Some of these results are doubtful; see the notes after them.", "values": {"formation_energy_eV_per_atom": 0.061, "energy_above_hull_meV_per_atom": 98, "cohesive_energy_eV_per_atom": 3.4, "band_gap_eV": 0.0, "states_at_fermi_level_per_eV_per_atom": 0.55, "unenhanced_sommerfeld_coefficient_mJ_per_K2_per_mol_of_atoms": 1.29, "density_g_per_cm3": 7.65, "volume_Å3_per_atom": 19.18, "magnetic_order": "antiferromagnetic", "kind_of_order_is_decided_in_this_method": true, "net_moment_μB_per_formula_unit": 0.0, "formation_energy_with_spin_orbit_eV_per_atom": 0.062, "band_gap_with_spin_orbit_eV": 0.0, "states_at_fermi_level_with_spin_orbit_per_eV_per_atom": 0.55, "dimensions_of_bonding": 3, "is_polar": false, "nearest_neighbours_Å": {"Fe–Fe": 2.56, "Fe–Sb": 2.66, "Cr–Sb": 2.78}, "neighbours": {"Cr": "6 Sb at 2.78 Å and 2 Fe at 2.81 Å", "Fe1": "2 Fe at 2.56 Å and 6 Sb at 2.68 Å", "Fe2": "1 Fe at 2.56 Å, 6 Sb (3 at 2.66 and 3 at 2.69 Å) and 1 Cr at 2.81 Å", "Sb1": "3 Fe at 2.69 Å and 3 Cr at 2.78 Å", "Sb2": "6 Fe (3 at 2.66 and 3 at 2.68 Å)"}, "shortest_distances_of_other_pairs_Å": {"Sb–Sb": 3.49}, "lowest_mixture_of_other_formulas": [{"formula": "Fe", "share_of_atoms": 0.375}, {"formula": "Sb", "share_of_atoms": 0.375}, {"formula": "CrSb", "space_group": "P6_3/mmc", "share_of_atoms": 0.25, "formation_energy_eV_per_atom": -0.147, "structure_is_from": "the Materials Project"}], "energy_above_that_mixture_meV_per_atom": 98}, "structure": {"cell": {"a": 4.063, "c": 10.733}, "sites": [["Cr", "1a", 0, 0, 0], ["Fe", "1b", 0, 0, 0.5], ["Fe", "2c", 0, 0, 0.2619], ["Sb", "2d", "1/3", "2/3", 0.1383], ["Sb", "2d", "1/3", "2/3", 0.6209]], "relaxed_in": "r²SCAN", "before_relaxation": {"source": "a calculated one from the Alexandria database", "space_group": "P-3m1", "cell": {"a": 4.002, "c": 10.418}, "sites": [["Cr", "1a", 0, 0, 0], ["Fe", "1b", 0, 0, 0.5], ["Fe", "2c", 0, 0, 0.2605], ["Sb", "2d", "1/3", "2/3", 0.1397], ["Sb", "2d", "1/3", "2/3", 0.6224]]}}, "notes_on_the_results": {"notes": ["The formation energy is relative to antiferromagnetic bcc Cr, ferromagnetic bcc Fe and rhombohedral Sb.", "In its magnetic order, a distortion strains the crystal by up to 2.1% and shifts atoms by up to 0.07 Å, which is averaged out in the structure that is given."]}, "run_times": {"relaxation_and_ground_state": ["The learned potential PET-OMat, first guess at the structure, which DFT may not use (8 atoms): 9 s on 4 vCPUs (AMD EPYC).", "r²SCAN single point, 7 runs (8 atoms, spin-polarised): from 20 s to 53 s (both of those: 243 k-points, light settings) on 4 vCPUs, summing to 4.2 min.", "r²SCAN single point (16 atoms, 144 k-points, spin-polarised, light settings): 45 s on 16 vCPUs (Intel Xeon).", "r²SCAN relaxation, with its SCF unconverged (8 atoms, 243 k-points, spin-polarised): 43 s on 16 vCPUs (AMD EPYC).", "r²SCAN relaxation (8 atoms, 243 k-points, spin-polarised, 8 steps): 5.4 min on 16 vCPUs (Intel Xeon).", "r²SCAN single point, 2 runs (8 atoms, 243 k-points, spin-polarised, light settings): 11 to 16 s each on 4 vCPUs (AMD EPYC).", "r²SCAN single point, 10 runs (16 atoms, spin-polarised): from 13 s (144 k-points, light settings) to 65 s (294 k-points) on 16 vCPUs, summing to 4.1 min.", "r²SCAN relaxation, 4 runs (16 atoms, spin-polarised): from 31 s (120 k-points, 6 steps) to 82 s (120 k-points, 8 steps) on 16 vCPUs (AMD EPYC), summing to 3.6 min.", "r²SCAN single point with band energies (16 atoms, 294 k-points, bands at 209 k-points, spin-polarised): 61 s on 16 vCPUs (AMD EPYC).", "r²SCAN single point with density of states (16 atoms, 72 k-points, 576-point k-mesh for the density of states, spin-polarised): 33 s on 16 vCPUs (AMD EPYC).", "r²SCAN+SOC single point with density of states (16 atoms, 72 k-points, 576-point k-mesh for the density of states): 1.9 min on 16 vCPUs (AMD EPYC).", "Together these used 5.1 vCPU-hours."]}}